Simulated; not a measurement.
{"formula": "Mg3BN3", "space_group": "P6_3/mmc", "property": "point defect", "of": {"defect": "B vacancy"}, "method": {"name": "r²SCAN supercell at one k-point, searched from several starting structures in PBEsol, corrected for its size, and set against HSE06's band edges", "program": "VASP 6.6.1, with our DFT code for the band edges and the permittivity, and pydefect 0.10.1 for the correction", "known_error": "This sort of defect wasn't checked systematically, but donors' levels deeper than 0.1 eV were 0.4 eV from measured ones on average, and anion vacancies' 0.6 eV; formation energies were 0.5 eV off for Schottky and Frenkel pairs, nearly all in halides, and a like calculation of neutral oxygen vacancies was 0.8 eV off."}, "notes": ["Charges from +3 to −3 were calculated, in a supercell of 126 atoms whose images lie 10.6 Å apart. There, at one mean-value k-point, away from Γ, VASP relaxed 29 defect structures with PBEsol, and then, with r²SCAN, the best at each charge that the defect held. A relaxation stops, often at its first step in the second functional, once it is predicted to gain under 4 meV more in the first or 8 meV in the second, and that gain is counted. One that runs out of steps may have up to 50 meV left. The size correction (after Kumagai and Oba) uses a static permittivity of 6.3 to 13.6 by axis.", "Each charge's spin was chosen at a k-point that splits degenerate levels, and in PBEsol unless another came close there, so a higher one may be the true one.", "The remaining notes are on the crystal's structure and ground state.", "The gap in r²SCAN is typically 20 to 30% too narrow, by our tests."], "caution": "Some of these results are doubtful; see the notes after them.", "values": {"stable_charges": null, "transition_levels": null, "formation_energy_with_fermi_level_at_valence_band_top_eV": null, "formation_energy_with_fermi_level_in_mid_gap_eV": null}, "structure": {"cell": {"a": 3.535, "c": 16.006}, "sites": [["Mg", "2b", 0, 0, 0.25], ["Mg", "4f", "1/3", "2/3", 0.1227], ["B", "2a", 0, 0, 0], ["N", "2c", "1/3", "2/3", 0.25], ["N", "4e", 0, 0, 0.0837]], "relaxed_in": "r²SCAN", "starting_structure": "a measured one from the Crystallography Open Database"}, "ground_state": {"method": "r²SCAN", "program": "our DFT code", "energy_above_hull_meV_per_atom": 16, "magnetic_order": "none"}, "notes_on_the_results": {"notes": ["The band edges are HSE06's, by our DFT code, 2.5 eV apart. Aligned by the mean electrostatic potential, HSE06's valence-band top lies 0.60 eV below r²SCAN's, and its conduction-band bottom 0.15 eV above r²SCAN's, whose gap is 1.78 eV with the supercell's settings. Unless it is said below, a deep level stays put while those edges move, so its depth changes by that edge's shift.", "The defect's levels aren't settled, since at a charge of +2 a run didn't finish or didn't settle.", "The study goes on without counting those runs of the defect, so none of the numbers below is settled. As the Fermi level rises through the gap, the defect's charge goes from +2 to +1, then 0, then −1, then −2. (+2/+1) lies 0.25 eV above the valence-band top and 2.28 eV below the conduction-band bottom. (+1/0) lies 1.62 eV above the valence-band top and 0.91 eV below the conduction-band bottom. (0/−1) lies 1.89 eV above the valence-band top and 0.64 eV below the conduction-band bottom. (−1/−2) lies 2.17 eV above the valence-band top and 0.37 eV below the conduction-band bottom.", "At a charge of −2, with one unpaired electron and 80% of the atoms' spin on two N, its 2 nearest N (at first 1.34 Å away) move about 0.25 Å outwards. At a charge of −1, its 2 nearest N (at first 1.34 Å away) move about 0.5 Å inwards. At a charge of 0, with one unpaired electron and 88% of the atoms' spin on two N, its 2 nearest N (at first 1.34 Å away) move about 0.65 Å inwards, and two N have formed a bond of 1.43 Å. At a charge of +1, with two unpaired electrons and 88% of the atoms' spin on two N, its 2 nearest N (at first 1.34 Å away) move about 0.7 Å inwards, and two N have formed a bond of 1.29 Å. At a charge of +2, with one unpaired electron and 89% of the atoms' spin on two N, its 2 nearest N (at first 1.34 Å away) move about 0.75 Å inwards, and two N have formed a bond of 1.19 Å.", "Formation energy, not settled: 3.69 eV with the Fermi level in mid-gap (2.17 eV at the valence-band top and 3.03 eV at the conduction-band bottom), under the conditions of growth that favour the defect most, with a chemical potential, counted from the element at 0 K, of −1.73 eV for B, in equilibrium with N₂ gas at 1000 K and 1 bar and solid BN from the Materials Project. Under the conditions that favour it least, it costs 1.27 eV more. These energies put the crystal 16 meV per atom above its competing phases of other formulas, which is within the functional's error, so it is taken as level with them, which narrows the chemical potentials' range or fixes them.", "At a charge of 0 the defect can capture a hole from the valence-band top, which frees 1.62 eV. Its luminescence isn't settled, since its levels aren't, so these numbers are only for information. The atoms then move, by 2.3 amu^½ Å in mass-weighted distance, and give 1.04 eV to phonons, so the emission peaks at 0.58 eV. Of that relaxation, 0.20 eV is the correction for the cell's size, mostly for the ions' polarisation beyond it. The motion and its forces are only those within the cell. By the forces that set off that motion, the phonons' mean energy is 72 meV, and so the Huang–Rhys factor is 14. That makes the band 0.64 eV wide at half its height in the cold, and 0.68 eV at 300 K. The two states' parabolas cross 0.08 eV up, which is the classical barrier to capture without light. Any error in HSE06's gap passes into these energies.", "At a charge of +2 at least one starting structure didn't settle, or rearranged the whole cell, and is left out. At a charge of −1 or above, the vacancy's holes can bond the anions around it in many ways. So further starting structures brought those anions together, or moved one towards the empty site. The most promising new structures, if any, were also relaxed in r²SCAN, and count where it finds them clearly lower. A still lower one isn't ruled out. That near the valence-band top, and at so high a charge, (+2/+1) may not lie in the gap at all, given the error of the correction for the cell's size.", "The remaining notes are on the crystal's structure and ground state.", "Only estimates put some other structures of this formula higher, so one may still be lower. They rest partly on a stored DFT result in our DFT code's r²SCAN+rVV10, shifted by a fit to the scale of our DFT code's r²SCAN, and partly on a structure that a learned potential relaxed, and DFT didn't."]}, "run_times": {"this_property": ["Our DFT code, r²SCAN single point (14 atoms, 98 k-points): 6 s on 4 vCPUs (AMD EPYC).", "Our DFT code, HSE06 single point (14 atoms, 98 k-points): 17 s on 16 vCPUs (AMD EPYC).", "Our DFT code, r²SCAN single point with band energies (14 atoms, 128 k-points, bands at 4 k-points): 8 s on 4 vCPUs (AMD EPYC).", "Our DFT code, r²SCAN DFPT Γ-point phonons, permittivity and Born charges with their ground state (14 atoms, 128 k-points, further k-points of its own for the field's response): 18 s on 16 vCPUs (AMD EPYC).", "pydefect, finite-size charge corrections, 32 runs: 2 to 5 s each on 4 vCPUs (AMD EPYC), summing to 96 s.", "Its runs, timed or not, include those on the perfect crystal, and any on an element, but not those behind its hull of competing phases."]}}